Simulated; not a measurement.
{"formula": "Sr3Pd2Sn2", "space_group": "Pbcm", "property": "Bader charges", "method": {"name": "r²SCAN, with Bader's analysis of the density", "program": "our DFT code", "known_error": "In our tests on over 100 crystals, our DFT code's and VASP's mean charges of an element differed by 0.01 e in the median, and by about 0.3 e at most, in perchlorates, where our DFT code's match a calculation with all the electrons."}, "notes": ["Sites are numbered by element in the order of the structure's list, and are given only where an element's atoms differ by 0.05 e or more.", "A Bader charge is not an oxidation state: in a salt it's usually smaller, and in an alloy it also counts how the atoms share the space.", "Our own script averages the atoms' charges, and gives any maximum of the density on a bond between two like atoms of a non-metal or metalloid to those atoms.", "Electrons between the atoms, as in an electride, count as an atom's unless the density has a maximum there.", "The values leave out spin–orbit coupling."], "values": {"mean_charges_e": {"Sr": 1.33, "Pd": -1.04, "Sn": -0.95}, "charges_of_unlike_sites_e": {"Sn1": -0.58, "Sn2": -1.33}, "mean_basin_volumes_Å3": {"Sr": 21.2, "Pd": 28.3, "Sn": 38.1}}, "structure": {"cell": {"a": 6.136, "b": 8.913, "c": 14.346}, "sites": [["Sr", "4d", 0.1529, 0.2489, 0.25], ["Sr", "8e", 0.3534, 0.6062, 0.5995], ["Pd", "8e", 0.1162, 0.5307, 0.0868], ["Sn", "4c", 0.1328, 0.25, 0], ["Sn", "4d", 0.3341, 0.5975, 0.25]], "relaxed_in": "r²SCAN", "starting_structure": "a calculated one from the Alexandria database"}, "ground_state": {"method": "r²SCAN", "program": "our DFT code", "energy_above_hull_meV_per_atom": 0, "magnetic_order": "none"}, "run_times": {"this_property": ["Our DFT code, r²SCAN single point with Bader charges (28 atoms, 120 k-points): 64 s on 16 vCPUs (Intel Xeon)."]}}